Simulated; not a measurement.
{"material": "amorphous Si₀.₈In₀.₂O₁.₁₆N₀.₅ on 4H-SiC", "family": "amorphous insulators on GaN and silicon carbide", "design": {"channel": "4H-SiC", "host": "Si", "guest": "In", "share": 0.2, "nitrogen": 0.3}, "what": "one periodic stack of amorphous Si₀.₈In₀.₂O₁.₁₆N₀.₅ and 4H-SiC(0001), with two interfaces", "formula": "In9C120H24N25O58Si155", "method": "Quenched from the melt with the learned potential PET-MAD, and partly relaxed in r²SCAN with the channel's inner planes held. The barriers use this stack's line-up, HSE06 edges for the channel, and dielectric-dependent PBE0 edges for the vibrating glass. The channel is two mirrored halves, whose backs are capped with hydrogen and face each other across a gap.", "check_against_measurements": {"summary": "Barriers for holes were compared with 18 photoemission values from three groups, mostly of simple oxides on GaN. A change of insulator within one group's values was 0.63 eV off, against 1.03 eV for predicting no change, but among the metal oxides alone it was hardly better than predicting no change. Barriers for electrons failed the same check (1.6 eV off, no better than no change), and oxynitrides, the interface's own dipole and the other properties are unchecked.", "properties": {"barrier for holes": {"bar": "missed, with an error in a change of 0.63 eV, where 0.5 was allowed and predicting no change gives 1.03", "least_change_taken_as_resolved": "0.65 eV"}}, "failed": {"barrier for electrons": "an error in a change of 1.63 eV, against a bar of 0.50 and 1.60 for predicting no change"}}, "known_limit": "Against 12 measured cases on GaN and SiC, ten of this method's conduction edges were within about 0.8 eV, as often high as low. MgO's was about 3 eV too low, and that of an oxide of Al and Ti 1.5 eV too high. So a change in the barrier for electrons between insulators was no better than predicting none.", "caveats": ["By our own rule, a cell is partly crystallised if its cations' strongest Bragg peak is over half a perfect crystal's. Glassy ones have 0.15 to 0.4 of it, and some lie between.", "The hybrid's gaps of these glasses can miss those of real films by about 2 eV either way. Silica's is 9.9 eV against a measured 8.9 (Afanas'ev and Stesmans, 2000), and MgO's barriers on GaN are 2.3 eV for holes and 0.1 for electrons, against a measured 1.2 and 2.8 (Supardan and colleagues, 2019)."], "against_photoemission": "This very pair wasn't compared. In the check's SiO₂ on 4H-SiC, the insulator's conduction edge over the channel's valence edge is 0.13 eV above one group's measured value, and the barrier for holes is 0.88 eV above one group's measured value. Nitrogen moves the valence edge, and this design may miss by another amount.", "quench_ps": 13.8, "partly_crystallised": false, "strongest_bragg_peak_of_the_cations": 0.171, "barriers_ev": {"electrons": 1.346, "holes": 0.78}, "r2scan_gap_at_one_k_point_ev": 0.09, "largest_force_left_ev_angstrom": 0.074, "structure_from_learned_potential": {"lattice_angstrom": [[9.228, 5.328, 0.0], [-9.228, 5.328, 0.0], [0.0, 0.0, 47.139]], "sites_fractional": [["Si", 0.003, 0.5045, 0.5821], ["Si", 0.1749, 0.839, 0.5805], ["Si", 0.0068, 0.0052, 0.5813], ["Si", 0.172, 0.3336, 0.5824], ["Si", 0.3356, 0.6742, 0.5817], ["Si", 0.3382, 0.1695, 0.5783], ["Si", 0.4998, 0.5036, 0.5838], ["Si", 0.669, 0.8333, 0.5826], ["Si", 0.5039, 0.0036, 0.5785], ["Si", 0.6657, 0.3327, 0.5795], ["Si", 0.8319, 0.667, 0.5805], ["Si", 0.8359, 0.1664, 0.5826], ["C", 0.1685, 0.6689, 0.5678], ["C", 0.3372, 0.0031, 0.5659], ["C", 0.1697, 0.1701, 0.5667], ["C", 0.3339, 0.5042, 0.5699], ["C", 0.5034, 0.8345, 0.5679], ["C", 0.5027, 0.3399, 0.5677], ["C", 0.6654, 0.6671, 0.5683], ["C", 0.8366, 0.0002, 0.5692], ["C", 0.6721, 0.1687, 0.5667], ["C", 0.8353, 0.5009, 0.5683], ["C", 0.0036, 0.8356, 0.5691], ["C", 0.0042, 0.3353, 0.5702], ["Si", 0.1669, 0.6668, 0.5278], ["Si", 0.3337, 0.0003, 0.5268], ["Si", 0.1667, 0.1675, 0.5274], ["Si", 0.3333, 0.5007, 0.5287], ["Si", 0.5007, 0.833, 0.5278], ["Si", 0.5006, 0.3352, 0.5277], ["Si", 0.6657, 0.6665, 0.5282], ["Si", 0.8335, 0.9999, 0.5285], ["Si", 0.6678, 0.1669, 0.5274], ["Si", 0.8338, 0.5001, 0.528], ["Si", 0.0007, 0.8339, 0.5282], ["Si", 0.0008, 0.3336, 0.5287], ["C", 0.1667, 0.5, 0.5147], ["C", 0.3333, 0.8333, 0.5147], ["C", 0.1667, 1.0, 0.5147], ["C", 0.3333, 0.3333, 0.5147], ["C", 0.5, 0.6667, 0.5147], ["C", 0.5, 0.1667, 0.5147], ["C", 0.6667, 0.5, 0.5147], ["C", 0.8333, 0.8333, 0.5147], ["C", 0.6667, 1.0, 0.5147], ["C", 0.8333, 0.3333, 0.5147], ["C", 0.0, 0.6667, 0.5147], ["C", 0.0, 0.1667, 0.5147], ["Si", 0.1667, 0.5, 0.4745], ["Si", 0.3333, 0.8333, 0.4745], ["Si", 0.1667, 1.0, 0.4745], ["Si", 0.3333, 0.3333, 0.4745], ["Si", 0.5, 0.6667, 0.4745], ["Si", 0.5, 0.1667, 0.4745], ["Si", 0.6667, 0.5, 0.4745], ["Si", 0.8333, 0.8333, 0.4745], ["Si", 0.6667, 1.0, 0.4745], ["Si", 0.8333, 0.3333, 0.4745], ["Si", 0.0, 0.6667, 0.4745], ["Si", 0.0, 0.1667, 0.4745], ["C", 0.1667, 0.6667, 0.4611], ["C", 0.3333, 0.0, 0.4611], ["C", 0.1667, 0.1667, 0.4611], ["C", 0.3333, 0.5, 0.4611], ["C", 0.5, 0.8333, 0.4611], ["C", 0.5, 0.3333, 0.4611], ["C", 0.6667, 0.6667, 0.4611], ["C", 0.8333, 0.0, 0.4611], ["C", 0.6667, 0.1667, 0.4611], ["C", 0.8333, 0.5, 0.4611], ["C", 0.0, 0.8333, 0.4611], ["C", 0.0, 0.3333, 0.4611], ["Si", 0.1667, 0.6667, 0.4211], ["Si", 0.3333, 0.0, 0.4211], ["Si", 0.1667, 0.1667, 0.4211], ["Si", 0.3333, 0.5, 0.4211], ["Si", 0.5, 0.8333, 0.4211], ["Si", 0.5, 0.3333, 0.4211], ["Si", 0.6667, 0.6667, 0.4211], ["Si", 0.8333, 0.0, 0.4211], ["Si", 0.6667, 0.1667, 0.4211], ["Si", 0.8333, 0.5, 0.4211], ["Si", 0.0, 0.8333, 0.4211], ["Si", 0.0, 0.3333, 0.4211], ["C", 1.0, 0.5, 0.4079], ["C", 0.1667, 0.8333, 0.4079], ["C", 0.0, 0.0, 0.4079], ["C", 0.1667, 0.3333, 0.4079], ["C", 0.3333, 0.6667, 0.4079], ["C", 0.3333, 0.1667, 0.4079], ["C", 0.5, 0.5, 0.4079], ["C", 0.6667, 0.8333, 0.4079], ["C", 0.5, 1.0, 0.4079], ["C", 0.6667, 0.3333, 0.4079], ["C", 0.8333, 0.6667, 0.4079], ["C", 0.8333, 0.1667, 0.4079], ["Si", 1.0, 0.5, 0.3677], ["Si", 0.1667, 0.8333, 0.3677], ["Si", 0.0, 0.0, 0.3677], ["Si", 0.1667, 0.3333, 0.3677], ["Si", 0.3333, 0.6667, 0.3677], ["Si", 0.3333, 0.1667, 0.3677], ["Si", 0.5, 0.5, 0.3677], ["Si", 0.6667, 0.8333, 0.3677], ["Si", 0.5, 1.0, 0.3677], ["Si", 0.6667, 0.3333, 0.3677], ["Si", 0.8333, 0.6667, 0.3677], ["Si", 0.8333, 0.1667, 0.3677], ["C", 0.1667, 0.6667, 0.3543], ["C", 0.3333, 0.0, 0.3543], ["C", 0.1667, 0.1667, 0.3543], ["C", 0.3333, 0.5, 0.3543], ["C", 0.5, 0.8333, 0.3543], ["C", 0.5, 0.3333, 0.3543], ["C", 0.6667, 0.6667, 0.3543], ["C", 0.8333, 0.0, 0.3543], ["C", 0.6667, 0.1667, 0.3543], ["C", 0.8333, 0.5, 0.3543], ["C", 0.0, 0.8333, 0.3543], ["C", 0.0, 0.3333, 0.3543], ["H", 0.1667, 0.6667, 0.3316], ["H", 0.3333, 0.0, 0.3316], ["H", 0.1667, 0.1667, 0.3316], ["H", 0.3333, 0.5, 0.3316], ["H", 0.5, 0.8333, 0.3316], ["H", 0.5, 0.3333, 0.3316], ["H", 0.6667, 0.6667, 0.3316], ["H", 0.8333, 0.0, 0.3316], ["H", 0.6667, 0.1667, 0.3316], ["H", 0.8333, 0.5, 0.3316], ["H", 0.0, 0.8333, 0.3316], ["H", 0.0, 0.3333, 0.3316], ["Si", 0.9958, 0.5025, 0.0051], ["Si", 0.1632, 0.8427, 0.9972], ["Si", 0.0037, 0.014, 0.0009], ["Si", 0.1795, 0.3635, 0.9969], ["Si", 0.3165, 0.6418, 0.9961], ["Si", 0.3339, 0.1741, 0.0008], ["Si", 0.5123, 0.5055, 0.9992], ["Si", 0.6652, 0.8413, 0.9988], ["Si", 0.4924, 0.0005, 0.0004], ["Si", 0.6604, 0.3282, 0.0014], ["Si", 0.8347, 0.6795, 0.0007], ["Si", 0.8255, 0.1647, 0.9996], ["C", 0.1647, 0.6705, 0.0106], ["C", 0.3282, 0.0026, 0.0135], ["C", 0.1711, 0.1827, 0.0121], ["C", 0.3448, 0.5045, 0.0143], ["C", 0.4894, 0.8281, 0.0102], ["C", 0.5014, 0.3372, 0.0145], ["C", 0.6681, 0.6756, 0.0134], ["C", 0.8318, 0.004, 0.0137], ["C", 0.6633, 0.1649, 0.0146], ["C", 0.8289, 0.5029, 0.012], ["C", 0.0019, 0.8422, 0.0133], ["C", 0.9984, 0.3355, 0.0112], ["Si", 0.1676, 0.6684, 0.053], ["Si", 0.332, 0.0002, 0.0534], ["Si", 0.1682, 0.171, 0.0529], ["Si", 0.3361, 0.5006, 0.0536], ["Si", 0.4972, 0.831, 0.0522], ["Si", 0.4996, 0.3338, 0.0539], ["Si", 0.6664, 0.6688, 0.0533], ["Si", 0.8325, 0.0001, 0.0535], ["Si", 0.6656, 0.1655, 0.054], ["Si", 0.8324, 0.5003, 0.0538], ["Si", 0.0008, 0.8355, 0.0533], ["Si", 0.0001, 0.3328, 0.0533], ["C", 0.1667, 0.5, 0.0667], ["C", 0.3333, 0.8333, 0.0667], ["C", 0.1667, 1.0, 0.0667], ["C", 0.3333, 0.3333, 0.0667], ["C", 0.5, 0.6667, 0.0667], ["C", 0.5, 0.1667, 0.0667], ["C", 0.6667, 0.5, 0.0667], ["C", 0.8333, 0.8333, 0.0667], ["C", 0.6667, 1.0, 0.0667], ["C", 0.8333, 0.3333, 0.0667], ["C", 0.0, 0.6667, 0.0667], ["C", 0.0, 0.1667, 0.0667], ["Si", 0.1667, 0.5, 0.1068], ["Si", 0.3333, 0.8333, 0.1068], ["Si", 0.1667, 1.0, 0.1068], ["Si", 0.3333, 0.3333, 0.1068], ["Si", 0.5, 0.6667, 0.1068], ["Si", 0.5, 0.1667, 0.1068], ["Si", 0.6667, 0.5, 0.1068], ["Si", 0.8333, 0.8333, 0.1068], ["Si", 0.6667, 1.0, 0.1068], ["Si", 0.8333, 0.3333, 0.1068], ["Si", 0.0, 0.6667, 0.1068], ["Si", 0.0, 0.1667, 0.1068], ["C", 0.1667, 0.6667, 0.1202], ["C", 0.3333, 0.0, 0.1202], ["C", 0.1667, 0.1667, 0.1202], ["C", 0.3333, 0.5, 0.1202], ["C", 0.5, 0.8333, 0.1202], ["C", 0.5, 0.3333, 0.1202], ["C", 0.6667, 0.6667, 0.1202], ["C", 0.8333, 0.0, 0.1202], ["C", 0.6667, 0.1667, 0.1202], ["C", 0.8333, 0.5, 0.1202], ["C", 0.0, 0.8333, 0.1202], ["C", 0.0, 0.3333, 0.1202], ["Si", 0.1667, 0.6667, 0.1603], ["Si", 0.3333, 0.0, 0.1603], ["Si", 0.1667, 0.1667, 0.1603], ["Si", 0.3333, 0.5, 0.1603], ["Si", 0.5, 0.8333, 0.1603], ["Si", 0.5, 0.3333, 0.1603], ["Si", 0.6667, 0.6667, 0.1603], ["Si", 0.8333, 0.0, 0.1603], ["Si", 0.6667, 0.1667, 0.1603], ["Si", 0.8333, 0.5, 0.1603], ["Si", 0.0, 0.8333, 0.1603], ["Si", 0.0, 0.3333, 0.1603], ["C", 1.0, 0.5, 0.1735], ["C", 0.1667, 0.8333, 0.1735], ["C", 0.0, 0.0, 0.1735], ["C", 0.1667, 0.3333, 0.1735], ["C", 0.3333, 0.6667, 0.1735], ["C", 0.3333, 0.1667, 0.1735], ["C", 0.5, 0.5, 0.1735], ["C", 0.6667, 0.8333, 0.1735], ["C", 0.5, 1.0, 0.1735], ["C", 0.6667, 0.3333, 0.1735], ["C", 0.8333, 0.6667, 0.1735], ["C", 0.8333, 0.1667, 0.1735], ["Si", 1.0, 0.5, 0.2137], ["Si", 0.1667, 0.8333, 0.2137], ["Si", 0.0, 0.0, 0.2137], ["Si", 0.1667, 0.3333, 0.2137], ["Si", 0.3333, 0.6667, 0.2137], ["Si", 0.3333, 0.1667, 0.2137], ["Si", 0.5, 0.5, 0.2137], ["Si", 0.6667, 0.8333, 0.2137], ["Si", 0.5, 1.0, 0.2137], ["Si", 0.6667, 0.3333, 0.2137], ["Si", 0.8333, 0.6667, 0.2137], ["Si", 0.8333, 0.1667, 0.2137], ["C", 0.1667, 0.6667, 0.227], ["C", 0.3333, 0.0, 0.227], ["C", 0.1667, 0.1667, 0.227], ["C", 0.3333, 0.5, 0.227], ["C", 0.5, 0.8333, 0.227], ["C", 0.5, 0.3333, 0.227], ["C", 0.6667, 0.6667, 0.227], ["C", 0.8333, 0.0, 0.227], ["C", 0.6667, 0.1667, 0.227], ["C", 0.8333, 0.5, 0.227], ["C", 0.0, 0.8333, 0.227], ["C", 0.0, 0.3333, 0.227], ["H", 0.1667, 0.6667, 0.2497], ["H", 0.3333, 0.0, 0.2497], ["H", 0.1667, 0.1667, 0.2497], ["H", 0.3333, 0.5, 0.2497], ["H", 0.5, 0.8333, 0.2497], ["H", 0.5, 0.3333, 0.2497], ["H", 0.6667, 0.6667, 0.2497], ["H", 0.8333, 0.0, 0.2497], ["H", 0.6667, 0.1667, 0.2497], ["H", 0.8333, 0.5, 0.2497], ["H", 0.0, 0.8333, 0.2497], ["H", 0.0, 0.3333, 0.2497], ["O", 0.4857, 0.1571, 0.9194], ["Si", 0.1495, 0.4459, 0.9323], ["Si", 0.651, 0.1641, 0.627], ["O", 0.5589, 0.9446, 0.71], ["In", 0.463, 0.1787, 0.8347], ["O", 0.1102, 0.2748, 0.9336], ["O", 0.3028, 0.0132, 0.7183], ["N", 0.6223, 0.1618, 0.8067], ["N", 0.8087, 0.4842, 0.6575], ["O", 0.0131, 0.5197, 0.6168], ["N", 0.4472, 0.5622, 0.8033], ["O", 0.2279, 0.424, 0.8465], ["O", 0.2411, 0.5134, 0.9028], ["In", 0.8705, 0.8259, 0.9008], ["In", 0.1137, 0.9065, 0.8104], ["N", 0.0768, 0.4219, 0.7277], ["Si", 0.8295, 0.1439, 0.6552], ["O", 0.6808, 0.6856, 0.9213], ["Si", 0.7716, 0.4292, 0.8581], ["Si", 0.9078, 0.4115, 0.737], ["N", 0.9133, 0.5806, 0.7452], ["Si", 0.1369, 0.8699, 0.9277], ["N", 0.1001, 0.0028, 0.9166], ["O", 0.1549, 0.8507, 0.9631], ["N", 0.224, 0.1454, 0.6631], ["N", 0.9804, 0.24, 0.6742], ["O", 0.853, 0.3857, 0.833], ["Si", 0.3044, 0.5619, 0.8698], ["O", 0.9892, 0.0994, 0.7657], ["N", 0.5534, 0.7923, 0.7605], ["In", 0.0519, 0.101, 0.688], ["In", 0.8892, 0.0031, 0.8443], ["Si", 0.0642, 0.4027, 0.691], ["O", 0.3573, 0.2816, 0.8215], ["O", 0.6684, 0.8256, 0.6174], ["Si", 0.5316, 0.6921, 0.8315], ["N", 0.5036, 0.0072, 0.6151], ["N", 0.5011, 0.8341, 0.8254], ["N", 0.8593, 0.1338, 0.8104], ["Si", 0.1069, 0.0825, 0.7478], ["Si", 0.5139, 0.6182, 0.7692], ["O", 0.2929, 0.8873, 0.9169], ["Si", 0.6729, 0.8135, 0.6519], ["N", 0.9978, 0.7221, 0.9128], ["O", 0.4017, 0.9217, 0.7584], ["O", 0.8036, 0.1518, 0.9653], ["Si", 0.6615, 0.9962, 0.881], ["Si", 0.7206, 0.3369, 0.6796], ["In", 0.623, 0.9621, 0.792], ["N", 0.3612, 0.8927, 0.6652], ["N", 0.8105, 0.1625, 0.6186], ["O", 0.4955, 0.2, 0.7602], ["O", 0.8784, 0.4685, 0.8845], ["O", 0.7554, 0.4864, 0.9303], ["N", 0.6917, 0.1809, 0.6622], ["O", 0.6978, 0.4316, 0.7866], ["O", 0.7883, 0.9771, 0.6631], ["Si", 0.361, 0.0475, 0.7509], ["Si", 0.8317, 0.6497, 0.6481], ["O", 0.2111, 0.8515, 0.6145], ["O", 0.2445, 0.4323, 0.6919], ["Si", 0.3809, 0.8483, 0.8472], ["N", 0.91, 0.7188, 0.7958], ["N", 0.4846, 0.968, 0.8731], ["O", 0.6693, 0.8685, 0.9645], ["O", 0.189, 0.3152, 0.6184], ["Si", 0.4929, 0.1718, 0.9532], ["O", 0.9604, 0.8376, 0.8465], ["Si", 0.6591, 0.2704, 0.7762], ["Si", 0.3074, 0.4011, 0.8182], ["Si", 0.7968, 0.5896, 0.7721], ["Si", 0.3539, 0.8629, 0.6302], ["O", 0.8165, 0.6619, 0.6144], ["O", 0.3532, 0.1778, 0.966], ["O", 0.3813, 0.5106, 0.7461], ["O", 0.1671, 0.3341, 0.7948], ["O", 0.7083, 0.7623, 0.8222], ["O", 0.017, 0.9638, 0.7222], ["Si", 0.4394, 0.8249, 0.6871], ["Si", 0.7777, 0.2136, 0.8285], ["O", 0.5612, 0.2997, 0.6888], ["Si", 0.6964, 0.5877, 0.9444], ["O", 0.8299, 0.6872, 0.9668], ["O", 0.0101, 0.725, 0.6528], ["O", 0.6482, 0.3039, 0.6138], ["O", 0.666, 0.6191, 0.7609], ["Si", 0.0238, 0.1756, 0.797], ["N", 0.6204, 0.0025, 0.9168], ["N", 0.1914, 0.0002, 0.7661], ["O", 0.0118, 0.4767, 0.9319], ["O", 0.8723, 0.0327, 0.9256], ["O", 0.8591, 0.3802, 0.7019], ["O", 0.4918, 0.5082, 0.6184], ["O", 0.7581, 0.5641, 0.8457], ["O", 0.0359, 0.032, 0.616], ["Si", 0.4662, 0.8409, 0.7377], ["O", 0.3385, 0.7264, 0.7151], ["O", 0.0673, 0.0769, 0.8171], ["O", 0.6099, 0.3012, 0.8638], ["N", 0.7536, 0.9063, 0.8761], ["O", 0.3283, 0.1665, 0.6127], ["O", 0.2613, 0.6876, 0.859], ["O", 0.7542, 0.1423, 0.8602], ["In", 0.3667, 0.5292, 0.6497], ["O", 0.3407, 0.703, 0.6174], ["Si", 0.9158, 0.5419, 0.9158], ["Si", 0.1919, 0.1613, 0.6293], ["In", 0.3833, 0.0997, 0.6786], ["Si", 0.7321, 0.011, 0.9433], ["O", 0.7489, 0.7216, 0.663], ["Si", 0.2364, 0.4128, 0.7285], ["Si", 0.4584, 0.9976, 0.908], ["O", 0.1005, 0.5355, 0.6687], ["O", 0.305, 0.9405, 0.8309], ["O", 0.4887, 0.0242, 0.9661], ["O", 0.0183, 0.0403, 0.9676], ["O", 0.6382, 0.3026, 0.9674], ["O", 0.5472, 0.5079, 0.9649], ["In", 0.0686, 0.7986, 0.7376], ["Si", 0.8285, 0.7096, 0.8277], ["N", 0.4792, 0.6219, 0.8635], ["Si", 0.9922, 0.5625, 0.649], ["Si", 0.0428, 0.0982, 0.935], ["N", 0.2263, 0.4993, 0.9675], ["N", 0.5061, 0.7357, 0.6672], ["O", 0.2001, 0.2387, 0.7305], ["N", 0.7894, 0.2768, 0.7564]]}, "structure_after_r2scan": {"lattice_angstrom": [[9.228, 5.328, 0.0], [-9.228, 5.328, 0.0], [0.0, 0.0, 47.139]], "sites_fractional": [["Si", 0.0016, 0.5017, 0.5825], ["Si", 0.1726, 0.8357, 0.5807], ["Si", 0.0045, 0.0021, 0.5814], ["Si", 0.1706, 0.3309, 0.5826], ["Si", 0.3338, 0.6711, 0.5817], ["Si", 0.3362, 0.1664, 0.5787], ["Si", 0.4991, 0.5003, 0.5839], ["Si", 0.6671, 0.8295, 0.5826], ["Si", 0.501, 0.0, 0.5787], ["Si", 0.6642, 0.3296, 0.5799], ["Si", 0.8307, 0.6638, 0.5809], ["Si", 0.8335, 0.1628, 0.5828], ["C", 0.1664, 0.666, 0.5679], ["C", 0.3349, 0.0005, 0.566], ["C", 0.1683, 0.1676, 0.5669], ["C", 0.3328, 0.5015, 0.57], ["C", 0.5022, 0.832, 0.5679], ["C", 0.5012, 0.3363, 0.5679], ["C", 0.665, 0.6645, 0.5683], ["C", 0.8346, 0.9974, 0.5693], ["C", 0.6701, 0.1659, 0.5669], ["C", 0.8339, 0.498, 0.5685], ["C", 0.0017, 0.8327, 0.5693], ["C", 0.0025, 0.3326, 0.5705], ["Si", 0.1664, 0.6662, 0.528], ["Si", 0.3334, 1.0, 0.527], ["Si", 0.1665, 0.1671, 0.5275], ["Si", 0.333, 0.5003, 0.5287], ["Si", 0.5005, 0.8326, 0.5279], ["Si", 0.5004, 0.3347, 0.5279], ["Si", 0.6656, 0.6659, 0.5283], ["Si", 0.8332, 0.9993, 0.5286], ["Si", 0.6675, 0.1663, 0.5275], ["Si", 0.8335, 0.4995, 0.5282], ["Si", 0.0004, 0.8334, 0.5284], ["Si", 0.0006, 0.3331, 0.5289], ["C", 0.1667, 0.5, 0.5147], ["C", 0.3333, 0.8333, 0.5147], ["C", 0.1667, 1.0, 0.5147], ["C", 0.3333, 0.3333, 0.5147], ["C", 0.5, 0.6667, 0.5147], ["C", 0.5, 0.1667, 0.5147], ["C", 0.6667, 0.5, 0.5147], ["C", 0.8333, 0.8333, 0.5147], ["C", 0.6667, 1.0, 0.5147], ["C", 0.8333, 0.3333, 0.5147], ["C", 0.0, 0.6667, 0.5147], ["C", 0.0, 0.1667, 0.5147], ["Si", 0.1667, 0.5, 0.4745], ["Si", 0.3333, 0.8333, 0.4745], ["Si", 0.1667, 1.0, 0.4745], ["Si", 0.3333, 0.3333, 0.4745], ["Si", 0.5, 0.6667, 0.4745], ["Si", 0.5, 0.1667, 0.4745], ["Si", 0.6667, 0.5, 0.4745], ["Si", 0.8333, 0.8333, 0.4745], ["Si", 0.6667, 1.0, 0.4745], ["Si", 0.8333, 0.3333, 0.4745], ["Si", 0.0, 0.6667, 0.4745], ["Si", 0.0, 0.1667, 0.4745], ["C", 0.1667, 0.6667, 0.4611], ["C", 0.3333, 0.0, 0.4611], ["C", 0.1667, 0.1667, 0.4611], ["C", 0.3333, 0.5, 0.4611], ["C", 0.5, 0.8333, 0.4611], ["C", 0.5, 0.3333, 0.4611], ["C", 0.6667, 0.6667, 0.4611], ["C", 0.8333, 0.0, 0.4611], ["C", 0.6667, 0.1667, 0.4611], ["C", 0.8333, 0.5, 0.4611], ["C", 0.0, 0.8333, 0.4611], ["C", 0.0, 0.3333, 0.4611], ["Si", 0.1667, 0.6667, 0.4211], ["Si", 0.3333, 0.0, 0.4211], ["Si", 0.1667, 0.1667, 0.4211], ["Si", 0.3333, 0.5, 0.4211], ["Si", 0.5, 0.8333, 0.4211], ["Si", 0.5, 0.3333, 0.4211], ["Si", 0.6667, 0.6667, 0.4211], ["Si", 0.8333, 0.0, 0.4211], ["Si", 0.6667, 0.1667, 0.4211], ["Si", 0.8333, 0.5, 0.4211], ["Si", 0.0, 0.8333, 0.4211], ["Si", 0.0, 0.3333, 0.4211], ["C", 1.0, 0.5, 0.4079], ["C", 0.1667, 0.8333, 0.4079], ["C", 0.0, 0.0, 0.4079], ["C", 0.1667, 0.3333, 0.4079], ["C", 0.3333, 0.6667, 0.4079], ["C", 0.3333, 0.1667, 0.4079], ["C", 0.5, 0.5, 0.4079], ["C", 0.6667, 0.8333, 0.4079], ["C", 0.5, 1.0, 0.4079], ["C", 0.6667, 0.3333, 0.4079], ["C", 0.8333, 0.6667, 0.4079], ["C", 0.8333, 0.1667, 0.4079], ["Si", 1.0, 0.5, 0.3677], ["Si", 0.1667, 0.8333, 0.3677], ["Si", 0.0, 0.0, 0.3677], ["Si", 0.1667, 0.3333, 0.3677], ["Si", 0.3333, 0.6667, 0.3677], ["Si", 0.3333, 0.1667, 0.3677], ["Si", 0.5, 0.5, 0.3677], ["Si", 0.6667, 0.8333, 0.3677], ["Si", 0.5, 1.0, 0.3677], ["Si", 0.6667, 0.3333, 0.3677], ["Si", 0.8333, 0.6667, 0.3677], ["Si", 0.8333, 0.1667, 0.3677], ["C", 0.1667, 0.6667, 0.3543], ["C", 0.3333, 0.0, 0.3543], ["C", 0.1667, 0.1667, 0.3543], ["C", 0.3333, 0.5, 0.3543], ["C", 0.5, 0.8333, 0.3543], ["C", 0.5, 0.3333, 0.3543], ["C", 0.6667, 0.6667, 0.3543], ["C", 0.8333, 0.0, 0.3543], ["C", 0.6667, 0.1667, 0.3543], ["C", 0.8333, 0.5, 0.3543], ["C", 0.0, 0.8333, 0.3543], ["C", 0.0, 0.3333, 0.3543], ["H", 0.1667, 0.6667, 0.3316], ["H", 0.3333, 0.0, 0.3316], ["H", 0.1667, 0.1667, 0.3316], ["H", 0.3333, 0.5, 0.3316], ["H", 0.5, 0.8333, 0.3316], ["H", 0.5, 0.3333, 0.3316], ["H", 0.6667, 0.6667, 0.3316], ["H", 0.8333, 0.0, 0.3316], ["H", 0.6667, 0.1667, 0.3316], ["H", 0.8333, 0.5, 0.3316], ["H", 0.0, 0.8333, 0.3316], ["H", 0.0, 0.3333, 0.3316], ["Si", 0.9955, 0.4983, 0.0044], ["Si", 0.1619, 0.8365, 0.9978], ["Si", 0.0017, 0.0069, 0.0011], ["Si", 0.178, 0.3571, 0.9974], ["Si", 0.3157, 0.6374, 0.9964], ["Si", 0.3325, 0.1685, 0.0006], ["Si", 0.5115, 0.5012, 0.9993], ["Si", 0.6652, 0.8367, 0.999], ["Si", 0.492, 0.996, 0.0007], ["Si", 0.6581, 0.323, 0.0012], ["Si", 0.8337, 0.6747, 0.0007], ["Si", 0.8243, 0.1594, 0.9997], ["C", 0.1639, 0.6659, 0.0112], ["C", 0.3273, 0.9981, 0.0137], ["C", 0.1694, 0.1777, 0.012], ["C", 0.3439, 0.5004, 0.0146], ["C", 0.4893, 0.8242, 0.0103], ["C", 0.4995, 0.3328, 0.0144], ["C", 0.6673, 0.6716, 0.0136], ["C", 0.8315, 1.0, 0.014], ["C", 0.663, 0.1613, 0.0147], ["C", 0.8283, 0.4984, 0.0119], ["C", 0.0008, 0.8372, 0.0136], ["C", 0.9967, 0.3311, 0.0115], ["Si", 0.1673, 0.6676, 0.053], ["Si", 0.3317, 0.9995, 0.0532], ["Si", 0.1682, 0.1704, 0.0527], ["Si", 0.3365, 0.5001, 0.0536], ["Si", 0.4969, 0.8299, 0.0521], ["Si", 0.4992, 0.333, 0.0537], ["Si", 0.6664, 0.6682, 0.0532], ["Si", 0.8323, 0.9994, 0.0534], ["Si", 0.6655, 0.165, 0.0538], ["Si", 0.8323, 0.4994, 0.0536], ["Si", 0.0004, 0.8346, 0.0533], ["Si", 0.9994, 0.3319, 0.0532], ["C", 0.1667, 0.5, 0.0667], ["C", 0.3333, 0.8333, 0.0667], ["C", 0.1667, 1.0, 0.0667], ["C", 0.3333, 0.3333, 0.0667], ["C", 0.5, 0.6667, 0.0667], ["C", 0.5, 0.1667, 0.0667], ["C", 0.6667, 0.5, 0.0667], ["C", 0.8333, 0.8333, 0.0667], ["C", 0.6667, 1.0, 0.0667], ["C", 0.8333, 0.3333, 0.0667], ["C", 0.0, 0.6667, 0.0667], ["C", 0.0, 0.1667, 0.0667], ["Si", 0.1667, 0.5, 0.1068], ["Si", 0.3333, 0.8333, 0.1068], ["Si", 0.1667, 1.0, 0.1068], ["Si", 0.3333, 0.3333, 0.1068], ["Si", 0.5, 0.6667, 0.1068], ["Si", 0.5, 0.1667, 0.1068], ["Si", 0.6667, 0.5, 0.1068], ["Si", 0.8333, 0.8333, 0.1068], ["Si", 0.6667, 1.0, 0.1068], ["Si", 0.8333, 0.3333, 0.1068], ["Si", 0.0, 0.6667, 0.1068], ["Si", 0.0, 0.1667, 0.1068], ["C", 0.1667, 0.6667, 0.1202], ["C", 0.3333, 0.0, 0.1202], ["C", 0.1667, 0.1667, 0.1202], ["C", 0.3333, 0.5, 0.1202], ["C", 0.5, 0.8333, 0.1202], ["C", 0.5, 0.3333, 0.1202], ["C", 0.6667, 0.6667, 0.1202], ["C", 0.8333, 0.0, 0.1202], ["C", 0.6667, 0.1667, 0.1202], ["C", 0.8333, 0.5, 0.1202], ["C", 0.0, 0.8333, 0.1202], ["C", 0.0, 0.3333, 0.1202], ["Si", 0.1667, 0.6667, 0.1603], ["Si", 0.3333, 0.0, 0.1603], ["Si", 0.1667, 0.1667, 0.1603], ["Si", 0.3333, 0.5, 0.1603], ["Si", 0.5, 0.8333, 0.1603], ["Si", 0.5, 0.3333, 0.1603], ["Si", 0.6667, 0.6667, 0.1603], ["Si", 0.8333, 0.0, 0.1603], ["Si", 0.6667, 0.1667, 0.1603], ["Si", 0.8333, 0.5, 0.1603], ["Si", 0.0, 0.8333, 0.1603], ["Si", 0.0, 0.3333, 0.1603], ["C", 1.0, 0.5, 0.1735], ["C", 0.1667, 0.8333, 0.1735], ["C", 0.0, 0.0, 0.1735], ["C", 0.1667, 0.3333, 0.1735], ["C", 0.3333, 0.6667, 0.1735], ["C", 0.3333, 0.1667, 0.1735], ["C", 0.5, 0.5, 0.1735], ["C", 0.6667, 0.8333, 0.1735], ["C", 0.5, 1.0, 0.1735], ["C", 0.6667, 0.3333, 0.1735], ["C", 0.8333, 0.6667, 0.1735], ["C", 0.8333, 0.1667, 0.1735], ["Si", 1.0, 0.5, 0.2137], ["Si", 0.1667, 0.8333, 0.2137], ["Si", 0.0, 0.0, 0.2137], ["Si", 0.1667, 0.3333, 0.2137], ["Si", 0.3333, 0.6667, 0.2137], ["Si", 0.3333, 0.1667, 0.2137], ["Si", 0.5, 0.5, 0.2137], ["Si", 0.6667, 0.8333, 0.2137], ["Si", 0.5, 1.0, 0.2137], ["Si", 0.6667, 0.3333, 0.2137], ["Si", 0.8333, 0.6667, 0.2137], ["Si", 0.8333, 0.1667, 0.2137], ["C", 0.1667, 0.6667, 0.227], ["C", 0.3333, 0.0, 0.227], ["C", 0.1667, 0.1667, 0.227], ["C", 0.3333, 0.5, 0.227], ["C", 0.5, 0.8333, 0.227], ["C", 0.5, 0.3333, 0.227], ["C", 0.6667, 0.6667, 0.227], ["C", 0.8333, 0.0, 0.227], ["C", 0.6667, 0.1667, 0.227], ["C", 0.8333, 0.5, 0.227], ["C", 0.0, 0.8333, 0.227], ["C", 0.0, 0.3333, 0.227], ["H", 0.1667, 0.6667, 0.2497], ["H", 0.3333, 0.0, 0.2497], ["H", 0.1667, 0.1667, 0.2497], ["H", 0.3333, 0.5, 0.2497], ["H", 0.5, 0.8333, 0.2497], ["H", 0.5, 0.3333, 0.2497], ["H", 0.6667, 0.6667, 0.2497], ["H", 0.8333, 0.0, 0.2497], ["H", 0.6667, 0.1667, 0.2497], ["H", 0.8333, 0.5, 0.2497], ["H", 0.0, 0.8333, 0.2497], ["H", 0.0, 0.3333, 0.2497], ["O", 0.4797, 0.14, 0.9193], ["Si", 0.1452, 0.4302, 0.9333], ["Si", 0.6462, 0.1572, 0.6271], ["O", 0.5501, 0.921, 0.7107], ["In", 0.4508, 0.152, 0.8349], ["O", 0.1119, 0.2611, 0.9362], ["O", 0.3, 0.0001, 0.718], ["N", 0.6099, 0.1356, 0.8071], ["N", 0.8038, 0.4737, 0.6583], ["O", 0.011, 0.5138, 0.6173], ["N", 0.4326, 0.5333, 0.8039], ["O", 0.2128, 0.3966, 0.8468], ["O", 0.2302, 0.4907, 0.9032], ["In", 0.8732, 0.8083, 0.8991], ["In", 0.1009, 0.8769, 0.8105], ["N", 0.0635, 0.3975, 0.7279], ["Si", 0.8214, 0.1314, 0.6551], ["O", 0.6838, 0.6763, 0.921], ["Si", 0.7604, 0.3998, 0.8593], ["Si", 0.8933, 0.386, 0.7373], ["N", 0.8993, 0.5522, 0.7467], ["Si", 0.1337, 0.8517, 0.9281], ["N", 0.0956, 0.9838, 0.9174], ["O", 0.1503, 0.8358, 0.9638], ["N", 0.2141, 0.1322, 0.6635], ["N", 0.9732, 0.2235, 0.6741], ["O", 0.8423, 0.3591, 0.8339], ["Si", 0.2915, 0.5354, 0.8699], ["O", 0.9758, 0.0688, 0.7654], ["N", 0.5345, 0.7621, 0.7612], ["In", 0.0352, 0.0755, 0.6876], ["In", 0.8681, 0.9695, 0.8428], ["Si", 0.0591, 0.385, 0.6912], ["O", 0.3405, 0.2517, 0.8229], ["O", 0.6636, 0.8177, 0.6173], ["Si", 0.5174, 0.6626, 0.8319], ["N", 0.4982, 0.0018, 0.6153], ["N", 0.4891, 0.8065, 0.8262], ["N", 0.8462, 0.1064, 0.81], ["Si", 0.0934, 0.0534, 0.7471], ["Si", 0.4992, 0.5892, 0.7696], ["O", 0.2914, 0.8695, 0.9188], ["Si", 0.6639, 0.7994, 0.6517], ["N", 0.9976, 0.7027, 0.913], ["O", 0.3918, 0.8988, 0.7583], ["O", 0.8011, 0.1421, 0.9655], ["Si", 0.6544, 0.9735, 0.8814], ["Si", 0.7116, 0.3242, 0.6799], ["In", 0.6035, 0.9345, 0.7923], ["N", 0.3561, 0.8802, 0.6654], ["N", 0.805, 0.1546, 0.6188], ["O", 0.4797, 0.1748, 0.7617], ["O", 0.866, 0.438, 0.8861], ["O", 0.7546, 0.4748, 0.9316], ["N", 0.6843, 0.1695, 0.6624], ["O", 0.6848, 0.4044, 0.7879], ["O", 0.7776, 0.9633, 0.6632], ["Si", 0.3489, 0.0234, 0.7508], ["Si", 0.8267, 0.6384, 0.6484], ["O", 0.2069, 0.8465, 0.6147], ["O", 0.2367, 0.4142, 0.6926], ["Si", 0.3698, 0.8226, 0.8479], ["N", 0.8964, 0.6883, 0.7974], ["N", 0.4748, 0.9406, 0.8741], ["O", 0.6703, 0.8607, 0.9648], ["O", 0.1874, 0.3111, 0.6189], ["Si", 0.488, 0.1603, 0.9529], ["O", 0.947, 0.8093, 0.848], ["Si", 0.6448, 0.2442, 0.7766], ["Si", 0.2925, 0.3722, 0.8186], ["Si", 0.7838, 0.562, 0.7731], ["Si", 0.3494, 0.8555, 0.6303], ["O", 0.8153, 0.6546, 0.6148], ["O", 0.3498, 0.1687, 0.9659], ["O", 0.3669, 0.4809, 0.7468], ["O", 0.1534, 0.304, 0.7951], ["O", 0.6949, 0.7312, 0.8235], ["O", 0.005, 0.9364, 0.7212], ["Si", 0.4303, 0.8074, 0.6871], ["Si", 0.7664, 0.1875, 0.8283], ["O", 0.5523, 0.288, 0.6888], ["Si", 0.6971, 0.5796, 0.9445], ["O", 0.8294, 0.6807, 0.9669], ["O", 0.0048, 0.7136, 0.654], ["O", 0.646, 0.2987, 0.6141], ["O", 0.6527, 0.5921, 0.7621], ["Si", 0.0102, 0.1452, 0.7966], ["N", 0.6178, 0.9888, 0.9172], ["N", 0.1768, 0.9703, 0.7655], ["O", 0.0049, 0.4574, 0.9336], ["O", 0.8732, 0.0259, 0.9256], ["O", 0.8448, 0.3604, 0.7026], ["O", 0.4904, 0.5017, 0.6183], ["O", 0.7481, 0.5371, 0.8481], ["O", 0.0316, 0.028, 0.6161], ["Si", 0.4538, 0.8149, 0.7377], ["O", 0.326, 0.7059, 0.7146], ["O", 0.0511, 0.0442, 0.8166], ["O", 0.5981, 0.2716, 0.8644], ["N", 0.7485, 0.8864, 0.8772], ["O", 0.3246, 0.1619, 0.6132], ["O", 0.2496, 0.6625, 0.8599], ["O", 0.7429, 0.1161, 0.8598], ["In", 0.3581, 0.5126, 0.6494], ["O", 0.3369, 0.6982, 0.6172], ["Si", 0.9113, 0.5223, 0.9163], ["Si", 0.1873, 0.1542, 0.6297], ["In", 0.3753, 0.0869, 0.6786], ["Si", 0.733, 0.0019, 0.9433], ["O", 0.7424, 0.7098, 0.6629], ["Si", 0.2225, 0.3863, 0.7289], ["Si", 0.4543, 0.9799, 0.9085], ["O", 0.0915, 0.5194, 0.6695], ["O", 0.2928, 0.9139, 0.8319], ["O", 0.4854, 0.0151, 0.9664], ["O", 0.0139, 0.0245, 0.9678], ["O", 0.6315, 0.2916, 0.9674], ["O", 0.5486, 0.5034, 0.9653], ["In", 0.0546, 0.7672, 0.7366], ["Si", 0.8161, 0.6795, 0.8293], ["N", 0.466, 0.5944, 0.864], ["Si", 0.9866, 0.551, 0.6497], ["Si", 0.0408, 0.0831, 0.9353], ["N", 0.2238, 0.4913, 0.9683], ["N", 0.4969, 0.7189, 0.667], ["O", 0.1838, 0.2116, 0.7302], ["N", 0.7751, 0.2507, 0.7567]]}, "definitions": "The barrier for holes is the channel's valence edge less the insulator's, and that for electrons is the insulator's conduction edge less the channel's. By our own rule, the glass's valence edge passes over one filled level for every 20 anions, which in oxides usually puts it 0.2 to 0.7 eV under the highest, and with nitrogen can put it further. Its conduction edge passes over up to as many empty levels that are spread over fewer than ten atoms.", "run_times": ["r²SCAN and HSE06 on the channel's crystal (8 atoms): 8 s on 16 vCPUs (Intel Xeon).", "melt, quench and vibrations of the glass with PET-MAD, 6 runs (122 atoms): 2,942 to 3,242 s each on 4 vCPUs (AMD EPYC).", "r²SCAN relaxation of the glass in the DFT code, 5 runs (122 atoms): 268 to 362 s each on 16 vCPUs (Intel Xeon).", "levels of the glass in the DFT code, once with HSE06 and twice with dielectric-dependent PBE0, 5 runs (122 atoms): 294 to 440 s each on 16 vCPUs (Intel Xeon).", "r²SCAN relaxation of the glass in the DFT code, with no result: 646 s on 16 vCPUs (Intel Xeon).", "melt and quench of the insulator on the channel with PET-MAD, 10 runs (295 atoms): 784 to 2,052 s each on 16 vCPUs (AMD EPYC, Intel Xeon).", "r²SCAN relaxation of the stack in the DFT code, 10 runs (391 atoms): 206 to 407 s each on 16 vCPUs (Intel Xeon)."]}